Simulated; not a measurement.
{"material": "amorphous La₂O₃", "defect": "interstitial Ni", "method": "These results are calculated by density functional theory, in the hybrid HSE06 unless a key names another functional. The film is modelled by 6 periodic cells, with no surface, which were chosen from 9 for a low energy and a wide gap. First the learned potential PET-MAD-S 1.6 quenched them from the melt at about 400 K/ps, with springs to keep hot anions from pairing. r²SCAN then aged each by keeping whichever of over 100 local disturbances lowered it, and r²SCAN+rVV10 relaxed it to zero stress. Plain r²SCAN then relaxed its atoms once more. Each site is a random hollow of a cell. The film only relaxes about the defect, and isn't melted or annealed with it, so an impurity that was there during growth may be bonded otherwise. The search can move the defect by a bond or more, and to another place at each charge. Our plane-wave PAW DFT code relaxed each charge at fixed volume and spin, first in r²SCAN (500 eV) from distorted starts and from the neighbouring charges' structures, and then in HSE06 (450 eV) from the best of those, at Γ. Spin–orbit coupling and zero-point motion are left out. Charged cells have Kumagai and Oba's correction, and vertical levels that of Gake et al., both in our own code, with the film's dielectric constants from perturbation theory in r²SCAN, at Γ in one to three of its cells.", "known_error": "In our tests, mostly on vacancies, H and main-group guests in oxides and nitrides, a site's thermodynamic level in HSE06 moved by 0.05 eV in VASP at the same structures (root mean square), by 0.2 in a cell four times as large, and by 0.2 with 60% more starts, which moved a mean of six sites by 0.1. Most hardly moved, and a few by 1 eV or more. Those starts moved HSE06's vertical levels by 0.4 eV, and formation energies in both HSE06 and r²SCAN by 0.2, apart from two sites in Si₃N₄. Where we compared them, HSE06's gaps of such cells lay from about 1.5 eV under measured ones (SiO₂ and AlN) to about 1 over (Nb₂O₅), so whether a level near an edge is in a real film's gap isn't settled.", "check_against_measurements": "In HSE06, eleven vertical levels in amorphous oxides were 0.9 eV from measured absorption, photoemission and detrapping energies (root mean square), which misses our bar of 0.6, though an absorption also has the attraction that these leave out. The error in a change was 1.2 eV, against 2.1 for predicting none. HSE06's thermodynamic levels in two silicate glasses failed against redox potentials in melts: under 80% of pairs were in order, and changes were worse than predicting none. A melt compensates each charge and these cells don't, and the errors follow the defect's charge, by about 1 eV for each unit.", "definitions": "A level is the Fermi level at which two relaxed charges are equal in energy, whatever barrier lies between them. A vertical level keeps the atoms of its first charge, and has no attraction between electron and hole. Each method's edges are its own highest filled and lowest empty levels of the same cell with nothing added. They can be tail states, and they and the film's own traps can lie on the miscoordinated atoms that a fast quench leaves. U is the level at which a charge gains an electron less that at which it loses one. It is given only at sites where every carrier is on or beside the defect, and the spin on the Ni changes in both steps with no bond between anions made or broken, so its mean needn't be the difference of the mean levels. A carrier counts as spread if under about half of it lies in a sphere of 15 atoms' volume. So small a cell can't hold a shallow, hydrogen-like state. A state with no unpaired electron is spin-restricted. Each method has its own state of each charge, which is the lowest that it found, except that one with a spread carrier has to be 0.7 eV lower to count, and one with a carrier trapped elsewhere 0.5 eV. Charges that weren't tried can be lower, as the film itself can trap further carriers. A bond is any contact within 0.45 Å of the covalent radii's sum that no third atom bridges at over 80°. Formation energies have the Fermi level at the method's own valence edge, and exchange atoms with fcc Ni. They leave out what the glass itself gained, where undoing the defect shows a gain. If the Ni held all the change, its formal valence would be the charge. An atom's spin or share is that in its Voronoi cell.", "charges_tried": ["+4", "+3", "+2", "+1", "0"], "site": "6 of 6", "place_angstrom": [8.6, 4.48, 6.59], "the_host_cells_atoms_by_number_of_bonds_in_r2scan": {"La": {"5": 3, "6": 23, "7": 14, "8": 2}, "O": {"3": 3, "4": 44, "5": 16}}, "structure_before_relaxing_made_from_the_r2scan_host": {"lattice_angstrom": [[11.763, 0.133, 0.508], [0.148, 12.619, -0.641], [0.507, -0.644, 12.442]], "positions_angstrom": {"La1": [4.9, 6.65, 0.11], "La2": [3.25, 6.05, 3.95], "La3": [11.26, 0.66, 9.32], "La4": [10.27, 8.8, 2.62], "La5": [2.39, 3.33, 6.77], "La6": [8.41, 4.09, 10.87], "La7": [2.24, -0.14, 11.68], "La8": [8.56, 5.63, 2.0], "La9": [11.44, 1.19, 5.77], "La10": [11.15, 10.33, 11.17], "La11": [7.39, 9.09, 0.15], "La12": [10.57, 4.49, 8.13], "La13": [5.77, 4.69, 7.75], "La14": [5.37, 11.52, 13.13], "La15": [9.02, 0.75, 11.76], "La16": [5.88, 3.0, 1.33], "La17": [10.83, 2.67, 1.48], "La18": [8.22, 11.24, 5.18], "La19": [4.63, 0.29, 8.05], "La20": [3.09, 0.0, 4.68], "La21": [10.42, 10.08, 7.62], "La22": [5.29, 2.91, 4.64], "La23": [7.67, 7.21, 9.2], "La24": [2.41, 2.78, 2.23], "La25": [2.46, 9.59, 0.31], "La26": [1.73, 9.49, 4.25], "La27": [8.2, 12.56, 1.99], "La28": [4.46, 2.84, 10.71], "La29": [0.79, 7.15, 7.1], "La30": [11.17, 6.83, 11.3], "La31": [8.42, 7.64, 5.76], "La32": [1.03, 3.37, 10.28], "La33": [7.15, 10.84, 9.11], "La34": [8.69, 2.94, 4.54], "La35": [11.38, 5.59, 4.7], "La36": [5.13, 8.79, 6.54], "La37": [3.19, 6.36, 9.71], "La38": [1.31, 6.09, 0.81], "La39": [11.7, 11.97, 2.15], "La40": [7.97, 1.79, 7.76], "La41": [2.54, 10.24, 7.99], "La42": [5.28, 9.07, 2.79], "O43": [1.47, 4.91, 2.9], "O44": [10.33, 1.34, 3.71], "O45": [7.55, 0.8, 4.77], "O46": [3.27, 7.17, 1.8], "O47": [4.41, 1.22, 3.04], "O48": [1.11, 7.24, 4.57], "O49": [9.79, 9.48, 5.41], "O50": [9.73, 9.42, 0.28], "O51": [0.74, 4.85, 6.16], "O52": [6.69, 0.79, 0.65], "O53": [1.86, 7.25, 11.5], "O54": [3.02, 7.94, 7.86], "O55": [6.02, 2.31, 9.01], "O56": [9.95, 2.95, 6.5], "O57": [3.56, 10.74, 2.41], "O58": [0.97, 1.09, 1.41], "O59": [6.95, 3.37, 6.25], "O60": [11.13, 8.57, 9.47], "O61": [6.77, 7.31, 1.73], "O62": [8.06, 9.31, 7.71], "O63": [3.36, 11.28, 6.01], "O64": [6.32, 3.8, 12.03], "O65": [1.75, 2.03, 4.67], "O66": [10.68, 6.77, 1.2], "O67": [4.11, 1.57, 6.24], "O68": [8.5, 3.43, 0.53], "O69": [10.13, 4.22, 3.13], "O70": [8.18, 4.81, 8.68], "O71": [12.67, 11.51, 9.62], "O72": [6.72, 9.39, 4.86], "O73": [3.74, 2.07, 0.28], "O74": [3.93, 10.87, 11.56], "O75": [0.88, 9.51, 6.49], "O76": [3.46, 4.86, 11.63], "O77": [0.66, 9.4, 2.09], "O78": [10.22, 12.44, 6.68], "O79": [3.91, 8.33, 4.59], "O80": [7.13, 3.88, 3.13], "O81": [4.99, 10.53, 8.24], "O82": [4.28, 4.15, 2.76], "O83": [9.38, 6.87, 3.82], "O84": [7.45, 9.13, 10.51], "O85": [1.0, 11.84, 3.81], "O86": [10.2, 6.61, 6.96], "O87": [9.74, 0.25, 0.97], "O88": [6.65, 10.83, 1.75], "O89": [8.63, 6.46, 11.32], "O90": [9.62, 11.54, 9.63], "O91": [4.85, 8.98, 0.29], "O92": [0.86, 3.81, 0.19], "O93": [3.5, 4.12, 8.79], "O94": [6.42, 6.92, 7.04], "O95": [0.72, 11.12, -0.45], "O96": [9.54, 11.03, 2.99], "O97": [9.22, 2.01, 9.71], "O98": [11.63, 1.48, 11.48], "O99": [3.16, 1.04, 9.76], "O100": [0.98, 5.73, 9.03], "O101": [10.74, 4.51, 10.67], "O102": [6.94, -0.33, 7.74], "O103": [5.66, 6.17, 9.94], "O104": [4.16, 4.63, 5.79], "O105": [12.28, 2.61, 8.56], "Ni106": [8.6, 4.48, 6.59]}}, "gap_in_hse06_ev": 4.62, "gap_in_r2scan_ev": 3.64, "levels": [{"charges": "+4/+3", "above_valence_edge_in_hse06_ev": 0.8, "below_conduction_edge_in_hse06_ev": 3.83, "above_valence_edge_in_r2scan_ev": -0.29}, {"charges": "+3/+2", "above_valence_edge_in_hse06_ev": 1.07, "below_conduction_edge_in_hse06_ev": 3.56, "above_valence_edge_in_r2scan_ev": 0.82}, {"charges": "+2/+1", "above_valence_edge_in_hse06_ev": 2.99, "below_conduction_edge_in_hse06_ev": 1.64, "above_valence_edge_in_r2scan_ev": 2.18}, {"charges": "+1/0", "above_valence_edge_in_hse06_ev": 3.67, "below_conduction_edge_in_hse06_ev": 0.95, "above_valence_edge_in_r2scan_ev": 2.48}], "vertical_levels": [{"from_charge": "+4", "to_charge": "+3", "above_valence_edge_in_hse06_ev": 3.57, "below_conduction_edge_in_hse06_ev": 1.05}, {"from_charge": "+3", "to_charge": "+2", "above_valence_edge_in_hse06_ev": 2.49, "below_conduction_edge_in_hse06_ev": 2.13}, {"from_charge": "+2", "to_charge": "+3", "above_valence_edge_in_hse06_ev": -0.18, "below_conduction_edge_in_hse06_ev": 4.81, "notes_on_hse06": ["Here it lies within the valence band."]}, {"from_charge": "+2", "to_charge": "+1", "above_valence_edge_in_hse06_ev": 4.07, "below_conduction_edge_in_hse06_ev": 0.56}, {"from_charge": "+1", "to_charge": "+2", "above_valence_edge_in_hse06_ev": 1.83, "below_conduction_edge_in_hse06_ev": 2.8}, {"from_charge": "0", "to_charge": "+1", "above_valence_edge_in_hse06_ev": 2.58, "below_conduction_edge_in_hse06_ev": 2.04}], "u_by_charge_in_hse06_ev": {"+2": 1.92, "+1": 0.68}, "states_in_hse06": [{"charge": "+4", "unpaired_electrons": 2, "carriers": "on or beside the defect", "lowest_of_the_charges_tried_at_fermi_levels": "below 0.80 eV", "formation_energy_in_r2scan_ev": -3.36, "correction_included_in_hse06_ev": 1.39, "bonds_of_the_added_Ni": "O at 1.94, O at 1.96, O at 1.96, O at 2.04 Å", "new_bonds_between_anions": ["O94–O103 at 1.46 Å"], "atoms_with_most_spin": [{"atom": "Ni106", "spin": 1.69}], "other_minima": [{"uncorrected_energy_over_this_in_hse06_ev": 0.81, "unpaired_electrons": 4, "carriers": "some trapped elsewhere in the film"}, {"uncorrected_energy_over_this_in_hse06_ev": 0.92, "unpaired_electrons": 0}], "unpaired_electrons_tried_in_either_method": [0, 2, 4], "starts": {"HSE06": 3, "r²SCAN": 18}, "largest_force_ev_per_angstrom": 0.029, "relaxed_positions_of_atoms_that_moved_over_0.15_angstrom": {"La1": [4.63, 6.3, 0.62], "La2": [3.07, 6.15, 4.07], "La4": [10.25, 8.81, 2.46], "La11": [7.2, 8.84, -0.09], "La12": [10.89, 4.41, 8.32], "La13": [5.68, 4.45, 7.78], "La14": [5.24, 11.66, 13.19], "La21": [10.47, 10.24, 7.54], "La22": [5.25, 3.13, 4.53], "La23": [8.43, 7.3, 8.93], "La27": [8.11, 12.15, 1.74], "La29": [0.89, 7.23, 7.18], "La31": [8.42, 7.9, 5.52], "La32": [1.16, 3.37, 10.47], "La34": [8.64, 2.66, 4.34], "La35": [11.27, 5.51, 4.8], "La36": [5.09, 8.59, 6.71], "La37": [3.2, 6.44, 9.97], "La38": [1.12, 6.1, 0.93], "La40": [8.11, 1.77, 7.86], "La41": [2.56, 10.38, 7.91], "La42": [5.25, 9.15, 2.98], "O45": [7.5, 0.58, 4.43], "O46": [3.13, 7.41, 2.02], "O47": [4.34, 1.44, 3.06], "O48": [0.99, 7.26, 4.68], "O50": [9.48, 9.39, 0.21], "O53": [1.62, 7.2, 11.57], "O56": [9.89, 3.27, 6.36], "O59": [7.12, 3.47, 6.17], "O60": [10.79, 8.33, 9.22], "O61": [6.5, 7.39, 1.7], "O62": [8.19, 9.31, 7.58], "O63": [3.27, 11.62, 6.1], "O67": [4.26, 1.77, 6.24], "O70": [8.26, 4.65, 8.6], "O76": [3.25, 4.69, 11.66], "O78": [10.23, 12.67, 6.68], "O79": [3.84, 8.39, 4.78], "O81": [5.05, 10.47, 8.06], "O82": [4.25, 4.4, 2.57], "O84": [7.51, 8.94, 10.27], "O86": [9.77, 6.26, 6.82], "O88": [6.4, 10.6, 1.38], "O89": [8.7, 6.37, 11.12], "O91": [4.11, 8.03, -0.75], "O92": [0.73, 3.87, 0.36], "O93": [3.64, 4.15, 8.87], "O94": [6.71, 6.67, 6.98], "O98": [11.81, 1.46, 11.53], "O99": [3.26, 0.91, 9.78], "O101": [10.84, 4.44, 10.76], "O103": [6.02, 6.86, 8.25], "Ni106": [8.52, 4.75, 6.68]}}, {"charge": "+3", "unpaired_electrons": 1, "carriers": "on or beside the defect", "lowest_of_the_charges_tried_at_fermi_levels": "above 0.80 eV and below 1.07 eV", "formation_energy_in_r2scan_ev": -3.65, "correction_included_in_hse06_ev": 0.82, "bonds_of_the_added_Ni": "O at 1.87, O at 1.87, O at 1.89, O at 1.96, O at 2.02 Å", "atoms_with_most_spin": [{"atom": "Ni106", "spin": 0.91}, {"atom": "O70", "spin": 0.15, "from_the_added_atom_angstrom": 2.0, "bonds": "Ni at 2.02, La at 2.42, La at 2.61, La at 2.61, La at 2.70, La at 2.80 Å"}], "other_minima": [{"uncorrected_energy_over_this_in_hse06_ev": 0.6, "unpaired_electrons": 3}, {"uncorrected_energy_over_this_in_hse06_ev": 1.67, "unpaired_electrons": 1}], "unpaired_electrons_tried_in_either_method": [1, 3], "starts": {"HSE06": 3, "r²SCAN": 18}, "largest_force_ev_per_angstrom": 0.008, "relaxed_positions_of_atoms_that_moved_over_0.15_angstrom": {"La1": [4.63, 6.25, 0.71], "La2": [2.99, 6.18, 4.07], "La4": [10.25, 8.84, 2.42], "La9": [11.56, 1.38, 5.79], "La11": [7.09, 8.79, -0.14], "La12": [10.85, 4.42, 8.28], "La13": [5.67, 4.45, 7.8], "La14": [5.23, 11.64, 13.24], "La15": [8.9, 0.58, 11.68], "La18": [8.39, 11.43, 5.05], "La19": [4.77, 0.4, 7.95], "La20": [3.15, 0.18, 4.73], "La22": [5.24, 3.28, 4.52], "La23": [7.97, 7.07, 8.88], "La27": [8.17, 11.94, 1.59], "La28": [4.52, 2.69, 10.76], "La29": [0.92, 7.21, 7.19], "La31": [8.36, 7.91, 5.44], "La32": [1.21, 3.42, 10.4], "La33": [7.06, 10.6, 8.9], "La34": [8.64, 2.62, 4.25], "La35": [11.22, 5.5, 4.77], "La36": [5.03, 8.06, 6.92], "La37": [3.38, 6.42, 10.0], "La38": [1.07, 6.14, 0.89], "La40": [8.15, 1.78, 7.85], "La41": [2.64, 10.39, 7.85], "La42": [5.28, 9.17, 3.04], "O43": [1.32, 4.96, 2.94], "O44": [10.58, 1.41, 3.73], "O45": [7.57, 0.53, 4.22], "O46": [3.06, 7.41, 2.03], "O47": [4.38, 1.52, 3.07], "O48": [0.95, 7.29, 4.68], "O49": [9.91, 9.61, 5.45], "O50": [9.29, 9.62, 0.3], "O53": [1.62, 7.22, 11.55], "O56": [9.8, 3.47, 6.25], "O57": [3.64, 10.83, 2.55], "O59": [7.19, 3.46, 6.13], "O60": [10.98, 8.38, 9.25], "O61": [6.53, 7.35, 1.73], "O62": [8.1, 9.09, 7.57], "O63": [3.23, 11.81, 6.16], "O65": [1.87, 2.19, 4.72], "O66": [10.51, 6.81, 1.06], "O67": [4.34, 1.9, 6.26], "O68": [8.45, 3.29, 0.44], "O70": [8.26, 4.5, 8.55], "O72": [6.95, 9.58, 4.56], "O74": [3.94, 10.75, 11.71], "O76": [3.31, 4.7, 11.7], "O78": [10.21, 12.8, 6.61], "O79": [3.89, 8.32, 4.86], "O81": [5.05, 10.16, 7.91], "O82": [4.22, 4.45, 2.6], "O83": [9.48, 6.93, 3.7], "O84": [7.33, 8.86, 10.21], "O85": [1.06, 11.99, 3.86], "O86": [9.71, 6.16, 6.83], "O87": [9.72, 0.2, 0.8], "O88": [6.32, 10.54, 1.31], "O89": [8.67, 6.33, 11.05], "O91": [4.17, 8.04, -0.62], "O92": [0.68, 3.94, 0.28], "O93": [3.54, 4.01, 8.91], "O94": [7.11, 6.16, 6.54], "O96": [9.7, 11.04, 2.96], "O97": [9.34, 1.95, 9.77], "O98": [11.96, 1.48, 11.44], "O99": [3.44, 0.78, 9.81], "O103": [5.54, 6.54, 8.75], "O104": [4.13, 4.88, 5.84], "O105": [12.29, 2.54, 8.39], "Ni106": [8.42, 4.82, 6.56]}}, {"charge": "+2", "unpaired_electrons": 2, "carriers": "on or beside the defect", "lowest_of_the_charges_tried_at_fermi_levels": "above 1.07 eV and below 2.99 eV", "formation_energy_in_r2scan_ev": -2.83, "correction_included_in_hse06_ev": 0.43, "bonds_of_the_added_Ni": "O at 2.00, O at 2.02, O at 2.04, O at 2.04, O at 2.22 Å", "atoms_with_most_spin": [{"atom": "Ni106", "spin": 1.69}], "unpaired_electrons_tried_in_either_method": [0, 2], "starts": {"HSE06": 2, "r²SCAN": 13}, "largest_force_ev_per_angstrom": 0.004, "relaxed_positions_of_atoms_that_moved_over_0.15_angstrom": {"La1": [4.61, 6.27, 0.71], "La2": [2.99, 6.16, 4.07], "La4": [10.24, 8.84, 2.42], "La9": [11.54, 1.38, 5.81], "La11": [7.08, 8.81, -0.14], "La12": [10.81, 4.43, 8.25], "La13": [5.67, 4.48, 7.8], "La14": [5.23, 11.64, 13.24], "La15": [8.91, 0.62, 11.7], "La18": [8.38, 11.43, 5.07], "La19": [4.76, 0.39, 7.95], "La20": [3.12, 0.16, 4.73], "La22": [5.23, 3.23, 4.55], "La23": [7.94, 7.1, 8.88], "La27": [8.15, 12.0, 1.62], "La28": [4.5, 2.7, 10.75], "La31": [8.43, 7.92, 5.5], "La32": [1.16, 3.44, 10.39], "La33": [7.07, 10.64, 8.91], "La34": [8.64, 2.65, 4.3], "La35": [11.22, 5.5, 4.8], "La36": [5.05, 8.03, 6.91], "La37": [3.35, 6.43, 9.99], "La38": [1.06, 6.13, 0.9], "La40": [8.13, 1.81, 7.84], "La41": [2.65, 10.36, 7.86], "La42": [5.31, 9.17, 3.07], "O43": [1.32, 4.95, 2.95], "O44": [10.55, 1.39, 3.75], "O45": [7.56, 0.54, 4.25], "O46": [3.03, 7.39, 2.03], "O47": [4.36, 1.49, 3.07], "O48": [0.96, 7.28, 4.68], "O49": [9.96, 9.67, 5.45], "O50": [9.32, 9.57, 0.27], "O53": [1.6, 7.22, 11.58], "O56": [9.89, 3.31, 6.28], "O57": [3.64, 10.81, 2.54], "O59": [7.1, 3.4, 6.12], "O60": [11.03, 8.46, 9.33], "O61": [6.51, 7.37, 1.73], "O62": [8.18, 9.17, 7.61], "O63": [3.23, 11.77, 6.16], "O65": [1.84, 2.18, 4.72], "O66": [10.49, 6.79, 1.07], "O67": [4.29, 1.84, 6.26], "O70": [8.23, 4.55, 8.56], "O72": [6.97, 9.58, 4.59], "O74": [3.93, 10.76, 11.71], "O76": [3.3, 4.71, 11.71], "O78": [10.24, 12.75, 6.66], "O79": [3.9, 8.3, 4.85], "O81": [5.07, 10.17, 7.92], "O82": [4.22, 4.44, 2.59], "O84": [7.3, 8.89, 10.22], "O86": [9.84, 6.28, 6.87], "O88": [6.34, 10.56, 1.33], "O89": [8.64, 6.36, 11.06], "O91": [4.15, 8.06, -0.6], "O92": [0.68, 3.93, 0.29], "O93": [3.53, 4.03, 8.91], "O94": [6.98, 6.39, 6.57], "O98": [11.91, 1.49, 11.47], "O99": [3.43, 0.78, 9.82], "O103": [5.51, 6.53, 8.83], "O104": [4.13, 4.85, 5.85], "Ni106": [8.37, 4.89, 6.6]}}, {"charge": "+1", "unpaired_electrons": 1, "carriers": "on or beside the defect", "lowest_of_the_charges_tried_at_fermi_levels": "above 2.99 eV and below 3.67 eV", "formation_energy_in_r2scan_ev": -0.65, "correction_included_in_hse06_ev": 0.15, "bonds_of_the_added_Ni": "O at 2.07, O at 2.10, O at 2.16, O at 2.29, O at 2.30 Å", "atoms_with_most_spin": [{"atom": "Ni106", "spin": 0.99}], "unpaired_electrons_tried_in_either_method": [1, 3], "starts": {"HSE06": 1, "r²SCAN": 14}, "largest_force_ev_per_angstrom": 0.02, "relaxed_positions_of_atoms_that_moved_over_0.15_angstrom": {"La1": [4.62, 6.29, 0.69], "La2": [3.01, 6.15, 4.07], "La4": [10.26, 8.84, 2.37], "La9": [11.52, 1.35, 5.8], "La11": [7.14, 8.84, -0.13], "La12": [10.74, 4.43, 8.23], "La13": [5.73, 4.53, 7.78], "La14": [5.24, 11.64, 13.22], "La15": [8.93, 0.64, 11.7], "La18": [8.36, 11.4, 5.11], "La19": [4.76, 0.37, 7.95], "La20": [3.11, 0.16, 4.72], "La22": [5.25, 3.2, 4.56], "La23": [7.95, 7.08, 8.88], "La27": [8.13, 12.14, 1.71], "La31": [8.46, 7.88, 5.5], "La32": [1.15, 3.45, 10.36], "La33": [7.1, 10.65, 8.92], "La34": [8.65, 2.74, 4.34], "La35": [11.22, 5.52, 4.81], "La36": [5.08, 8.09, 6.9], "La37": [3.35, 6.44, 9.97], "La38": [1.08, 6.11, 0.89], "La40": [8.11, 1.84, 7.84], "La41": [2.64, 10.35, 7.86], "La42": [5.33, 9.17, 3.07], "O43": [1.32, 4.95, 2.96], "O44": [10.51, 1.38, 3.74], "O45": [7.55, 0.59, 4.35], "O46": [3.02, 7.38, 2.02], "O47": [4.37, 1.47, 3.05], "O48": [0.98, 7.28, 4.68], "O49": [9.96, 9.68, 5.45], "O50": [9.42, 9.46, 0.18], "O53": [1.61, 7.23, 11.6], "O56": [9.93, 3.21, 6.33], "O57": [3.66, 10.81, 2.52], "O59": [7.09, 3.38, 6.12], "O60": [11.07, 8.49, 9.34], "O61": [6.53, 7.39, 1.73], "O62": [8.18, 9.19, 7.61], "O63": [3.23, 11.74, 6.14], "O65": [1.82, 2.16, 4.72], "O66": [10.51, 6.75, 1.06], "O67": [4.26, 1.81, 6.24], "O70": [8.16, 4.58, 8.7], "O72": [6.93, 9.56, 4.65], "O74": [3.94, 10.78, 11.69], "O76": [3.31, 4.73, 11.69], "O78": [10.27, 12.69, 6.68], "O79": [3.91, 8.31, 4.82], "O81": [5.07, 10.23, 7.94], "O82": [4.22, 4.43, 2.57], "O83": [9.52, 6.98, 3.67], "O84": [7.32, 8.9, 10.23], "O86": [9.89, 6.34, 6.92], "O88": [6.4, 10.6, 1.36], "O89": [8.65, 6.38, 11.09], "O91": [4.16, 8.09, -0.59], "O92": [0.72, 3.9, 0.29], "O94": [6.93, 6.48, 6.57], "O98": [11.86, 1.48, 11.49], "O99": [3.4, 0.82, 9.8], "O103": [5.51, 6.57, 8.83], "O104": [4.13, 4.82, 5.82], "Ni106": [8.42, 4.93, 6.45]}}, {"charge": "0", "unpaired_electrons": 0, "carriers": "on or beside the defect", "lowest_of_the_charges_tried_at_fermi_levels": "above 3.67 eV", "formation_energy_in_r2scan_ev": 1.83, "bonds_of_the_added_Ni": "O at 1.94, O at 1.94, O at 2.23, La at 2.80 Å", "other_minima": [{"uncorrected_energy_over_this_in_hse06_ev": 0.21, "unpaired_electrons": 2, "carriers": "some trapped elsewhere in the film"}, {"uncorrected_energy_over_this_in_hse06_ev": 0.34, "unpaired_electrons": 2}], "unpaired_electrons_tried_in_either_method": [0, 2], "starts": {"HSE06": 4, "r²SCAN": 17}, "largest_force_ev_per_angstrom": 0.012, "relaxed_positions_of_atoms_that_moved_over_0.15_angstrom": {"La12": [10.62, 4.34, 8.12], "La31": [8.3, 7.68, 5.6], "O56": [9.96, 2.61, 6.68], "O59": [7.14, 3.65, 6.24], "O78": [10.26, 12.27, 6.71], "O80": [7.17, 3.73, 3.13], "O83": [9.46, 7.01, 3.69], "O86": [9.87, 6.35, 6.86], "Ni106": [8.48, 5.04, 6.51]}}]}